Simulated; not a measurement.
{"formula": "Nb3BrCl7", "space_group": "Cm", "property": "a calculation that gave no result", "of": {"calculation": "a fit to the energies of spin orders", "settings": {"transition": "Curie"}}, "method": {"name": "a fit to the energies of spin orders, for the crystal as relaxed in r²SCAN+rVV10", "program": "The DFT code for the ground state"}, "notes": ["The remaining notes are on the crystal's structure and ground state.", "r²SCAN+rVV10 can choose the wrong magnetic order, or give one to a crystal that really has none."], "caution": "The crystal's structure or ground state is in some doubt; see the notes after the results.", "structure": {"cell": {"a": 11.736, "b": 6.776, "c": 8.5, "beta": 131.79}, "sites": [["Nb", "2a", 0, 0, 0], ["Nb", "4b", 0.2089, 0.2073, 0.0024], ["Br", "2a", -0.0115, 0, 0.6874], ["Cl", "2a", 0.4291, 0, 0.2628], ["Cl", "2a", 0.5364, 0, 0.7922], ["Cl", "2a", 0.9095, 0, 0.2148], ["Cl", "4b", 0.1796, 0.2468, 0.2588], ["Cl", "4b", 0.2872, 0.2478, 0.7893]], "relaxed_in": "r²SCAN+rVV10", "starting_structure": "a calculated one from the Alexandria database"}, "ground_state": {"method": "r²SCAN+rVV10", "program": "dft", "energy_above_hull_meV_per_atom": 6, "magnetic_order": "ferromagnetic", "kind_of_order_is_decided_in_this_method": false}, "notes_on_the_results": {"notes": ["The calculation in r²SCAN+rVV10 gave no ordering temperature. The couplings were to be fitted to the energies of collinear orders. 16 runs were made, in cells of up to 22 atoms, of which 8 are left out, for moments that changed their sizes or directions. The k-meshes have 42 to 84 points. That leaves too few to fix the couplings, so there are no values. Spins that turn over or change size with their order don't follow a Heisenberg model.", "The remaining notes are on the crystal's structure and ground state.", "The magnetic order is undecided, since the lowest states are too close to rank with confidence.", "The gap depends on the order: in r²SCAN+rVV10 and on the same k-points, another state, with opposed spins and no net moment, has a gap that is 0.12 eV wider.", "In r²SCAN+rVV10, a gap as narrow as this crystal's is often half the real one, or less."]}, "run_times": {"this_calculation": ["r²SCAN+rVV10 single point, 16 runs (spin-polarised): from 6 s (11 atoms, 84 k-points) to 31 s (22 atoms, 48 k-points) on 16 vCPUs, summing to 4.7 min."]}}